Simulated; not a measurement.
{"formula": "CuBSe2", "space_group": "Pna2_1", "property": "point defect", "of": {"defect": "Se vacancy", "site": ["Se", "4a", 0.1072, 0.144, 0.607]}, "method": {"name": "HSE06 supercell at one k-point, with the atoms held where r²SCAN left them after a search in PBEsol, and corrected for its size", "program": "VASP 6.6.1, with our DFT code for the band gap and the permittivities, and pydefect 0.10.1 for the correction", "known_error": "Seven anion vacancies' levels were 0.5 eV from measured ones on average."}, "notes": ["The remaining notes are on the crystal's structure and ground state.", "r²SCAN puts Cu's and Ag's filled d levels too high, so such a compound's gap is typically 0.6 to 1.1 eV too narrow, and can close."], "caution": "Some of these results are doubtful; see the notes after them.", "values": {"host_band_gap_eV": 2.6, "stable_charges": [2, 0, -2], "further_charges_may_be_stable": true, "transition_levels": [{"charges": "+2/0", "above_valence_band_eV": 0.48, "below_conduction_band_eV": 2.12}, {"charges": "0/-2", "above_valence_band_eV": 1.08, "below_conduction_band_eV": 1.53}]}, "structure": {"cell": {"a": 6.137, "b": 7.381, "c": 5.986}, "sites": [["Cu", "4a", 0.0876, 0.1257, 0], ["B", "4a", 0.0647, 0.6266, 0.0084], ["Se", "4a", 0.0577, 0.6044, 0.6558], ["Se", "4a", 0.1072, 0.144, 0.607]], "relaxed_in": "r²SCAN", "starting_structure": "a calculated one from the Alexandria database"}, "ground_state": {"method": "r²SCAN", "program": "our DFT code", "energy_above_hull_meV_per_atom": 44, "magnetic_order": "none"}, "notes_on_the_results": {"notes": ["Charges from +2 to −4 were calculated, in a supercell of 64 atoms whose images lie 11.3 Å apart. There, at one mean-value k-point, away from Γ, VASP relaxed 22 defect structures with PBEsol, and then, with r²SCAN, the best at each charge that the defect held. A relaxation stops, often at its first step in the second functional, once it is predicted to gain under 4 meV more in the first or 8 meV in the second, and that gain is counted. One that runs out of steps may have up to 50 meV left. The size correction (after Kumagai and Oba) uses a static permittivity of 9.3 to 9.8 by axis. Of two sites it is on the one that is lowest at a charge of +2, by 0.96 eV in PBEsol. Its other charges were started only there, and on another site its levels may differ.", "VASP then ran HSE06 on seven of the defect's structures and on the perfect cell, with the atoms held. Those are the states that were stable in r²SCAN or might become so, and the hybrid hasn't tested any other charge. The valence-band top is the perfect cell's highest level, moved by r²SCAN's step from its k-point to the true top, and the gap of 2.6 eV is HSE06's by our DFT code.", "The study in r²SCAN has these doubts. A charge more negative than −2 would be unusual for this defect, and isn't counted. With the Fermi level at the conduction-band bottom, B on Se's site and a distant vacancy of B together cost 3.2 eV less, so there this vacancy may turn into such a pair. Whether a charge more negative than −2 is stable isn't known, since that turns on an energy that this method can't give. The hybrid ran only on its structures, so a level beside a charge of −3 isn't settled here either.", "As the Fermi level rises through the gap, the defect's charge seems to go from +2 to 0, then −2, then −3. (+2/0) lies 0.48 eV above the valence-band top and 2.12 eV below the conduction-band bottom. It takes more than one electron at once (negative U), and there the charge +1 lies 0.15 eV higher. (0/−2) lies 1.08 eV above the valence-band top and 1.53 eV below the conduction-band bottom. It takes more than one electron at once, but there the charge −1 lies 0.03 eV higher, so near that a negative U isn't shown. (−2/−3) isn't settled, and came out 1.94 eV above the valence-band top and 0.67 eV below the conduction-band bottom.", "Counting from the valence-band top, the study from r²SCAN's energies, in the same gap, has (+2/0) at 0.27 eV; (0/−2) at 1.05 eV; (−2/−3) at 1.96 eV. Not all of that study's levels are settled.", "At a charge of +2, its 2 nearest B (at first 2.09 Å away) move about 0.8 Å outwards, and its 2 nearest Cu (at first 2.36 to 2.41 Å away) move about 0.6 Å outwards. At a charge of 0, one Cu atom nearby moves 2.5 Å, into the empty site, and then has 2 B at 2.09 Å and 1 Cu at 2.61 Å. At a charge of −2, one B atom nearby moves 2.5 Å, into the empty site, and then has 1 B at 1.66 Å and 2 Cu at 1.94 to 2.00 Å. At a charge of −3, with one unpaired electron and 41% of the atoms' spin on one B, one B atom nearby moves 2.5 Å, into the empty site, and then has 1 B at 1.64 Å and 2 Cu at 1.91 to 1.99 Å.", "At a charge of −4, HSE06 leaves a force of 0.7 eV/Å, net of any in the perfect cell, on an atom of a localised state that misses being stable by 0.27 eV, so that state might gain up to some tenths of an eV by relaxing.", "At a charge of −3 the defect has more electrons than its kind usually holds. The extra electrons may be trapped on the host's atoms beside it, and no run shows whether they would be lower if trapped far away.", "At a charge of 0 it has in effect become Cu on Se's site beside a vacancy of Cu. At a charge of −2 and −3 it has in effect become B on Se's site beside a vacancy of B. No barrier to that change was calculated, so a plain vacancy may persist, with other levels. Only the nearest neighbours are listed, so longer bonds may be left out.", "HSE06 often makes so wide a gap too narrow, by a few tenths of an eV or, in the widest, by over 2 eV, so levels may lie further from one edge or both than is given, and one just inside the true gap may be missed.", "Another form of this crystal is 2 meV per atom lower, so this one may be unstable to a distortion that this supercell can't hold."]}, "run_times": {"this_property": ["Our DFT code, r²SCAN single point (16 atoms, 36 k-points): 13 s on 4 vCPUs (AMD EPYC).", "Our DFT code, HSE06 single point with band energies (16 atoms, 32 k-points, bands at 4 k-points): 2.3 min on 16 vCPUs (AMD EPYC).", "Our DFT code, r²SCAN single point with band energies (16 atoms, 64 k-points, bands at 4 k-points): 21 s on 4 vCPUs (AMD EPYC).", "Our DFT code, r²SCAN DFPT Γ-point phonons, permittivity and Born charges with their ground state (16 atoms, 72 k-points, further k-points of its own for the field's response): 2.1 min on 16 vCPUs (AMD EPYC).", "pydefect, finite-size charge corrections, 30 runs: 2 to 4 s each on 4 vCPUs (AMD EPYC), summing to 69 s.", "Its runs, timed or not, include those on the perfect crystal, and the semilocal search for the defect's structures."]}}